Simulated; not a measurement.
{"material": "amorphous SiO₂/largely crystalline HfO₂ with an oxide layer of 50% Al and 50% Mg, at 3.6×10¹⁴ cations/cm²", "family": "thinner and thicker dipole layers between amorphous silica and largely crystalline hafnia", "design": {"dopant": "Mg", "codopant": "Al", "share": 50, "cations": 4}, "added_cations_1e14_per_cm2": {"Al": 1.81, "Mg": 1.81}, "method": "Learned potentials made this structure. NEP89 quenched the two films, and PET-MAD relaxed them, and then, with every mass set to 25 u, melted the middle of the stack at 5000 K, held it at 3200 K for 4.5 ps, cooled it to 1400 K in 9 ps and then to 100 K, and relaxed it. r²SCAN at 500 eV (PAW, Γ point, dipole correction) then relaxed it for up to 12 steps, towards 0.12 eV/Å. Atoms tagged 0 stayed where the potentials put them, and those tagged 2 moved as one body. The undoped stacks' and crystalline oxides' values were calculated beforehand in the DFT code, with the same PAW files. A threshold shift is the vacuum step of a blank, which is the same stack with a layer of HfO₂, less this stack's. The blank's layer has as many cations as this one. What HSE06 adds to the blank is taken from a blank with eight. No cell was tested for whether bonds still join the silica to the hafnia.", "check_against_measurements": "At this dose the method failed its check. With La, Al and Y, mean shifts from the blank were 0.165 V off, where predicting no shift gives 0.166, though the three came out in the measured order. From the stack with no layer, which wasn't the check's zero, they were 0.05 V off. The measured values were interpolated or scaled from other doses, and the other elements and quantities are unchecked at this one. Measured with Al alone, in other stacks: +40 mV for each 10¹⁴/cm² (Suarez-Segovia et al., IEEE Electron Device Letters), and +0.12 V for 0.56 nm of its oxide (Zheng et al., IEEE Transactions on Electron Devices, 2022). Measured with Mg alone, in other stacks: −0.2 V (Ritzenthaler et al., ICICDT 2015) and −0.5 V (Sato et al., VLSI Symposium 2008), both at unknown doses.", "limits": "There is no silicon channel, gate metal or fixed charge, and the layer was put at the interface by hand. The potentials have no explicit long-range electrostatics. PET-MAD's energies favour large dipoles more than r²SCAN's do, so it probably exaggerates differences between layers. The slab's free faces can set its gap. The melt's height is fixed by an assumed volume for each oxide, which the added thickness mostly repeats.", "note": "This is one small glass. Its step scatters from glass to glass by 0.6 to 1.2 V, depending on the layer, so only the mean of many is a prediction. A state's shares are as the DFT code divides it among the atoms, and another division would give other shares.", "zero_of_the_shifts": "The blank only adds HfO₂ to HfO₂, which should shift nothing, yet its vacuum step lies 0.21 ± 0.05 V from that of the stack with no layer, for an unknown cause. So the zero of these shifts is unsure by about that much, and those from the blank were mostly more negative than the measured ones. This layer's mean shift is negative from the blank and positive from the stack with no layer, so the calculation doesn't show which way it moves a threshold.", "threshold_shift_of_all_cells_V": {"mean": -0.054, "standard_error": 0.075, "cells": 126, "mean_from_the_stack_with_no_layer": 0.156}, "r2SCAN": {"vacuum_step_hafnia_less_silica_eV": -1.679, "slab_gap_eV": 3.897, "highest_filled_state_shares": {"Si": 0.01, "O": 0.95, "Hf": 0.02, "Mg": 0.0, "Al": 0.02}, "lowest_empty_state_shares": {"Si": 0.0, "O": 0.4, "Hf": 0.6, "Mg": 0.0, "Al": 0.0}, "threshold_shift_V": 0.498, "largest_force_left_eV_per_angstrom": 0.072, "dopants": {"Al": {"effective_coordination_number": 4.26, "oxygen_bond_angstrom": 1.791, "share_of_its_oxygens_on_Si": 0.38, "share_of_its_oxygens_on_Hf": 0.75}, "Mg": {"effective_coordination_number": 4.08, "oxygen_bond_angstrom": 1.994, "share_of_its_oxygens_on_Si": 0.56, "share_of_its_oxygens_on_Hf": 0.67}}, "Si_O_Si_bridges": 43, "oxygens_on_one_Si": 10, "O_O_bonds": 0}, "structure_from_the_learned_potentials": {"cell_angstrom": [10.5, 10.5, 28.0], "elements": "Si Si O O O Si O Si Si O O Si O O Si O O O O O O Si O O Si Si Si Si O O O Si O O O O Si O Si O O O O O Si O O O Si O O Si O Si O O Si O O O Si O Si O O O O O Si O Si O O O O Hf O Hf O Hf O O Hf O Hf Hf O O Hf O O O Hf O Hf O Hf O O O Hf O Hf O Hf Hf O Hf O O O O O O O O O O O O Hf O O O O Hf Hf O O Hf O O O Hf Hf Hf O Hf O O Hf O O O O O O O Mg Mg Al O Al", "tags": "011011000100011110110110101111011001110111111100100100111010000011000100212111112222122221121212211111221112212111212121221212121222212221112211111111111", "positions_angstrom": [[5.265, 9.789, 6.55], [7.577, 5.777, 9.637], [3.663, 7.872, 14.273], [4.364, 3.748, 6.954], [8.836, 5.528, 10.677], [3.251, 9.469, 14.216], [2.082, 4.79, 7.605], [4.171, 7.804, 8.563], [0.012, 1.104, 7.276], [4.698, 0.87, 16.534], [4.382, 6.175, 8.282], [0.307, 8.926, 6.285], [2.952, 1.602, 7.759], [8.401, 2.165, 12.491], [9.574, 9.24, 11.276], [6.173, 0.862, 11.829], [8.641, 8.066, 15.103], [5.263, 8.869, 7.927], [10.229, 3.914, 11.997], [8.452, 10.389, 11.148], [6.665, 4.502, 9.075], [5.148, 7.251, 11.22], [1.751, 2.916, 9.498], [0.81, 10.486, 6.388], [7.702, 0.717, 12.29], [8.231, 9.89, 6.522], [1.781, 0.253, 11.795], [9.059, 9.28, 14.054], [4.004, 6.204, 11.782], [1.409, 1.631, 12.678], [0.596, 0.721, 8.774], [5.497, 2.159, 12.544], [2.622, 4.182, 12.583], [3.448, 6.298, 5.914], [4.139, 8.991, 5.623], [9.32, 8.445, 12.672], [2.573, 2.709, 13.211], [5.865, 3.354, 11.462], [2.056, 1.378, 9.092], [2.448, 9.756, 12.845], [9.43, 8.206, 10.077], [2.461, 9.728, 15.593], [6.428, 6.625, 10.417], [6.089, 2.19, 14.043], [10.361, 4.874, 10.672], [3.898, 1.996, 12.663], [1.498, 8.148, 5.494], [10.365, 4.466, 9.081], [9.101, 3.496, 13.139], [6.758, 9.815, 5.863], [2.825, 8.132, 7.704], [5.461, 3.67, 9.906], [8.307, 6.558, 8.374], [2.994, 7.885, 6.097], [4.235, 8.078, 10.133], [2.613, 0.64, 10.434], [2.977, 5.056, 11.248], [8.932, 0.849, 6.913], [0.476, 10.0, 11.28], [9.318, 9.075, 5.596], [3.603, 5.219, 7.174], [0.397, 2.699, 7.166], [4.455, 2.186, 7.561], [5.073, 0.924, 6.724], [3.932, 4.302, 10.116], [1.435, 5.506, 10.789], [5.297, 2.321, 8.96], [10.45, 8.149, 7.703], [1.056, 3.74, 8.275], [5.796, 8.116, 12.38], [9.045, 8.014, 8.533], [8.076, 9.159, 7.955], [2.127, 5.69, 22.446], [7.078, 7.494, 17.464], [9.123, 5.69, 22.443], [9.016, 8.602, 17.322], [5.938, 8.987, 15.599], [3.717, 5.851, 18.372], [10.21, 10.249, 14.455], [7.492, 0.923, 18.383], [9.116, 2.88, 22.502], [2.122, 0.439, 22.452], [0.374, 1.731, 22.08], [0.378, 0.478, 20.497], [9.148, 3.21, 16.786], [9.13, 9.569, 20.983], [9.128, 0.441, 22.454], [0.373, 3.204, 20.694], [3.875, 6.98, 22.079], [9.667, 3.017, 14.593], [8.001, 5.045, 16.448], [5.624, 8.129, 22.506], [7.505, 5.769, 18.397], [5.62, 0.439, 22.439], [1.873, 8.65, 17.194], [7.383, 0.472, 20.496], [2.126, 4.317, 20.975], [9.102, 4.491, 18.744], [2.121, 4.532, 18.774], [2.384, 1.939, 18.138], [6.212, 0.606, 15.355], [5.488, 9.675, 18.678], [9.12, 4.315, 20.977], [7.361, 5.726, 20.496], [0.351, 5.948, 18.33], [4.178, 0.892, 18.423], [0.391, 4.595, 16.785], [5.618, 4.319, 20.979], [2.127, 2.882, 22.503], [0.286, 7.415, 16.821], [2.125, 8.132, 22.505], [0.222, 9.857, 17.131], [2.216, 9.907, 18.76], [5.757, 1.902, 18.852], [7.379, 8.45, 20.694], [0.385, 2.03, 16.627], [5.62, 5.687, 22.457], [9.0, 9.843, 18.934], [3.863, 0.47, 20.491], [9.16, 7.06, 18.69], [5.626, 9.561, 20.976], [5.618, 2.88, 22.503], [2.067, 7.086, 18.579], [3.876, 8.446, 20.686], [7.616, 10.14, 16.834], [3.87, 1.73, 22.072], [2.026, 3.446, 16.789], [3.872, 3.194, 20.678], [5.61, 5.094, 18.727], [7.374, 6.979, 22.081], [0.378, 8.45, 20.684], [0.379, 5.727, 20.492], [7.368, 3.2, 20.684], [0.523, 0.854, 18.365], [0.378, 6.983, 22.074], [2.127, 9.568, 20.977], [3.879, 5.723, 20.495], [7.782, 6.158, 14.834], [4.195, 7.51, 17.18], [7.489, 2.113, 16.573], [7.37, 1.733, 22.075], [9.13, 8.13, 22.506], [3.436, 4.934, 16.534], [9.249, 1.929, 18.498], [4.707, 10.165, 13.99], [8.222, 4.836, 13.472], [2.246, 2.752, 14.802], [5.92, 6.548, 14.621], [0.466, 1.465, 14.698], [4.135, 6.362, 15.406], [5.687, 8.559, 17.271], [7.722, 10.3, 13.717], [5.423, 8.319, 14.05]]}, "structure_after_r2SCAN": {"cell_angstrom": [10.5, 10.5, 28.0], "elements": "Si Si O O O Si O Si Si O O Si O O Si O O O O O O Si O O Si Si Si Si O O O Si O O O O Si O Si O O O O O Si O O O Si O O Si O Si O O Si O O O Si O Si O O O O O Si O Si O O O O Hf O Hf O Hf O O Hf O Hf Hf O O Hf O O O Hf O Hf O Hf O O O Hf O Hf O Hf Hf O Hf O O O O O O O O O O O O Hf O O O O Hf Hf O O Hf O O O Hf Hf Hf O Hf O O Hf O O O O O O O Mg Mg Al O Al", "tags": "011011000100011110110110101111011001110111111100100100111010000011000100212111112222122221121212211111221112212111212121221212121222212221112211111111111", "positions_angstrom": [[5.265, 9.789, 6.55], [7.595, 5.764, 9.63], [3.84, 7.907, 14.245], [4.364, 3.748, 6.954], [8.857, 5.521, 10.676], [3.446, 9.506, 14.142], [2.082, 4.79, 7.605], [4.171, 7.804, 8.563], [0.012, 1.104, 7.276], [4.936, 0.904, 16.43], [4.382, 6.175, 8.282], [0.307, 8.926, 6.285], [2.952, 1.602, 7.759], [8.553, 2.155, 12.431], [9.702, 9.222, 11.215], [6.329, 0.875, 11.736], [8.84, 8.05, 15.024], [5.263, 8.869, 7.927], [10.345, 3.923, 11.954], [8.627, 10.409, 11.061], [6.665, 4.502, 9.075], [5.182, 7.262, 11.191], [1.747, 2.913, 9.503], [0.81, 10.486, 6.388], [7.853, 0.719, 12.198], [8.231, 9.89, 6.522], [1.911, 0.211, 11.74], [9.214, 9.27, 13.973], [4.051, 6.207, 11.775], [1.535, 1.591, 12.616], [0.596, 0.721, 8.774], [5.63, 2.148, 12.472], [2.687, 4.162, 12.532], [3.448, 6.298, 5.914], [4.139, 8.991, 5.623], [9.441, 8.422, 12.602], [2.707, 2.677, 13.124], [5.948, 3.375, 11.426], [2.056, 1.378, 9.092], [2.629, 9.738, 12.773], [9.487, 8.164, 10.058], [2.667, 9.813, 15.51], [6.444, 6.626, 10.383], [6.244, 2.202, 13.957], [10.402, 4.905, 10.652], [4.031, 1.973, 12.574], [1.498, 8.148, 5.494], [10.365, 4.466, 9.081], [9.25, 3.471, 13.096], [6.758, 9.815, 5.863], [2.825, 8.132, 7.704], [5.48, 3.67, 9.89], [8.307, 6.558, 8.374], [2.994, 7.885, 6.097], [4.234, 8.084, 10.131], [2.705, 0.628, 10.374], [3.013, 5.074, 11.219], [8.932, 0.849, 6.913], [0.635, 9.909, 11.23], [9.318, 9.075, 5.596], [3.603, 5.219, 7.174], [0.397, 2.699, 7.166], [4.455, 2.186, 7.561], [5.073, 0.924, 6.724], [3.959, 4.303, 10.1], [1.479, 5.544, 10.76], [5.297, 2.321, 8.96], [10.45, 8.149, 7.703], [1.056, 3.74, 8.275], [5.876, 8.146, 12.305], [9.045, 8.014, 8.533], [8.076, 9.159, 7.955], [2.399, 5.669, 22.315], [7.321, 7.491, 17.35], [9.394, 5.669, 22.312], [9.283, 8.598, 17.197], [6.17, 9.024, 15.512], [3.979, 5.821, 18.232], [10.373, 10.226, 14.375], [7.748, 0.903, 18.268], [9.388, 2.86, 22.371], [2.393, 0.418, 22.321], [0.646, 1.71, 21.949], [0.649, 0.457, 20.365], [9.385, 3.204, 16.697], [9.401, 9.548, 20.852], [9.399, 0.42, 22.323], [0.645, 3.183, 20.563], [4.146, 6.959, 21.947], [9.86, 2.984, 14.525], [8.237, 5.044, 16.341], [5.896, 8.109, 22.374], [7.763, 5.773, 18.272], [5.892, 0.418, 22.308], [2.144, 8.629, 17.075], [7.654, 0.452, 20.365], [2.397, 4.296, 20.844], [9.362, 4.488, 18.619], [2.388, 4.512, 18.65], [2.629, 1.922, 18.05], [6.453, 0.643, 15.274], [5.764, 9.668, 18.545], [9.392, 4.294, 20.845], [7.632, 5.705, 20.365], [0.613, 5.939, 18.197], [4.439, 0.895, 18.312], [0.643, 4.575, 16.667], [5.889, 4.298, 20.848], [2.399, 2.861, 22.372], [0.559, 7.396, 16.688], [2.396, 8.111, 22.373], [0.489, 9.831, 17.03], [2.488, 9.882, 18.636], [6.016, 1.888, 18.758], [7.651, 8.429, 20.562], [0.622, 2.011, 16.537], [5.892, 5.667, 22.326], [9.264, 9.835, 18.809], [4.134, 0.45, 20.36], [9.424, 7.053, 18.558], [5.897, 9.54, 20.844], [5.889, 2.859, 22.372], [2.333, 7.064, 18.456], [4.148, 8.425, 20.554], [7.918, 10.154, 16.692], [4.141, 1.709, 21.941], [2.265, 3.417, 16.689], [4.144, 3.173, 20.546], [5.872, 5.082, 18.594], [7.646, 6.958, 21.949], [0.649, 8.429, 20.552], [0.651, 5.706, 20.36], [7.639, 3.179, 20.553], [0.776, 0.834, 18.252], [0.649, 6.962, 21.943], [2.398, 9.547, 20.846], [4.151, 5.702, 20.363], [7.964, 6.16, 14.747], [4.44, 7.492, 17.057], [7.712, 2.12, 16.477], [7.642, 1.712, 21.943], [9.402, 8.109, 22.375], [3.671, 4.904, 16.402], [9.497, 1.921, 18.395], [4.904, 10.178, 13.906], [8.361, 4.797, 13.432], [2.442, 2.701, 14.72], [6.116, 6.572, 14.529], [0.67, 1.42, 14.632], [4.32, 6.319, 15.243], [5.923, 8.534, 17.155], [7.883, 10.286, 13.615], [5.603, 8.361, 13.986]]}, "run_times": ["melt and quench of 2 cells with the learned potential PET-MAD, 64 runs (153 atoms): 1,910 to 5,342 s each on 4 vCPUs (AMD EPYC, Intel Xeon).", "r²SCAN relaxation, 128 runs (153 atoms): 105 to 599 s each on 16 vCPUs (AMD EPYC, Intel Xeon).", "HSE06 single point, 3 runs (153 atoms): 315 to 392 s each on 16 vCPUs (AMD EPYC)."]}